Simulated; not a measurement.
{"formula": "Y2Ti2Ge2N", "space_group": "I4/mmm", "property": "relaxed structure and formation energy", "method": {"name": "r²SCAN", "program": "dft", "known_error": "On alloys and other crystals with few anions or none in our tests, it missed measured formation enthalpies by 0.05 eV per atom and volumes by 1.5% on average. Its competing phases and elements may have used one too. Put on one zero, their energies agreed within 0.13 meV per atom in nine of ten, but about one magnetic run in fifty ended in another state."}, "notes": ["A learned potential took the relaxation's first steps, and DFT finished it. No distortion of lower symmetry was looked for, except any that an order of spins or orbitals brings, so the crystal may be unstable against one.", "The hull is built from a list of measured and predicted phases of these elements, in the same method. Most of those were relaxed by a learned potential and then loosely by DFT, which in a few left the potential's cell as it was.", "In our tests the cohesive energies of 22 transition metals missed by 0.4 eV per atom on average, and a compound carries its elements' errors in proportion.", "The states at the Fermi level are averaged over about 0.1 eV.", "Our list of phases has no other structure of this formula, so none was compared.", "r²SCAN can give a metal moments that are too large, or that the real one lacks, and can choose the wrong order."], "caution": "Some of these results are doubtful; see the notes after them.", "values": {"formation_energy_eV_per_atom": -1.233, "energy_above_hull_meV_per_atom": 4, "cohesive_energy_eV_per_atom": 5.54, "band_gap_eV": 0.0, "states_at_fermi_level_per_eV_per_atom": 0.54, "unenhanced_sommerfeld_coefficient_mJ_per_K2_per_mol_of_atoms": 1.28, "density_g_per_cm3": 5.62, "volume_Å3_per_atom": 18.27, "magnetic_order": "ferromagnetic", "kind_of_order_is_decided_in_this_method": false, "net_moment_μB_per_formula_unit": 2.68, "dimensions_of_bonding": 3, "is_polar": false, "nearest_neighbours_Å": {"Ti–N": 2.06, "Y–N": 2.52, "Ti–Ge": 2.81}, "neighbours": {"Y": "1 N at 2.52 Å, 5 Ge (4 at 2.98 and 1 at 3.08 Å) and 4 Ti at 3.26 Å", "Ti": "2 N at 2.06 Å (180° apart), 4 Ge at 2.81 Å, 4 Ti at 2.92 Å and 4 Y at 3.26 Å", "Ge": "4 Ti at 2.81 Å and 5 Y (4 at 2.98 and 1 at 3.08 Å)", "N": "4 Ti at 2.06 Å and 2 Y at 2.52 Å [NTi₄Y₂ octahedron]"}, "shortest_distances_of_other_pairs_Å": {"Y–Y": 3.82, "Ge–Ge": 3.83}, "lowest_mixture_of_other_formulas": [{"formula": "Y4Ge3", "space_group": "I-43d", "share_of_atoms": 0.5, "formation_energy_eV_per_atom": -1.013, "structure_is_by_analogy": true}, {"formula": "Ti3GeN", "space_group": "Cmcm", "share_of_atoms": 0.223, "formation_energy_eV_per_atom": -1.261, "structure_is_from": "OQMD"}, {"formula": "Ti6N5", "space_group": "C2/m", "share_of_atoms": 0.196, "formation_energy_eV_per_atom": -1.854, "structure_is_from": "Alexandria"}, {"formula": "Ti5Ge3N", "space_group": "P6_3/mcm", "share_of_atoms": 0.08, "formation_energy_eV_per_atom": -1.053, "structure_is_by_analogy": true}], "energy_above_that_mixture_meV_per_atom": 4}, "structure": {"cell": {"a": 4.123, "c": 15.04}, "sites": [["Y", "4e", 0, 0, 0.1679], ["Ti", "4c", 0, 0.5, 0], ["Ge", "4e", 0, 0, 0.3726], ["N", "2a", 0, 0, 0]], "relaxed_in": "r²SCAN", "before_relaxation": {"source": "a calculated one from the Alexandria database", "space_group": "I4/mmm", "cell": {"a": 4.112, "c": 15.174}, "sites": [["Y", "4e", 0, 0, 0.1666], ["Ti", "4c", 0, 0.5, 0], ["Ge", "4e", 0, 0, 0.372], ["N", "2a", 0, 0, 0]]}}, "notes_on_the_results": {"notes": ["The formation energy is relative to hcp Y (ferromagnetic in r²SCAN, unlike the real metal; the moments lower that metal by about 40 meV per Y atom), ω-Ti (lower in r²SCAN than its usual form), diamond Ge and N₂ molecules.", "The magnetic order is undecided, since the lowest states are too close to rank with confidence."]}, "run_times": {"relaxation_and_ground_state": ["The learned potential PET-MAD, first guess at the structure, which DFT may not use (7 atoms): 10 s on 4 vCPUs (Intel Xeon).", "r²SCAN single point, 13 runs: from 8 s (7 atoms, 64 k-points, spin-polarised) to 33 s (14 atoms, 196 k-points, spin-polarised, light settings) on 4 vCPUs (AMD EPYC), summing to 4.2 min.", "r²SCAN single point, 3 runs (spin-polarised, light settings): from 15 s (14 atoms, 200 k-points) to 19 s (28 atoms, 98 k-points) on 16 vCPUs (AMD EPYC), summing to 50 s.", "r²SCAN relaxation, 2 runs (7 atoms, 400 k-points, spin-polarised, 6 steps): 15 to 17 s each on 16 vCPUs (AMD EPYC).", "r²SCAN relaxation (7 atoms, 400 k-points, 6 steps): 19 s on 4 vCPUs (AMD EPYC).", "r²SCAN single point, 3 runs (28 atoms, spin-polarised): from 59 s to 1.9 min (both of those: 128 k-points, light settings) on 16 vCPUs (AMD EPYC), summing to 4.5 min.", "r²SCAN relaxation (28 atoms, 100 k-points, spin-polarised, 9 steps): 8.2 min on 16 vCPUs (AMD EPYC).", "r²SCAN single point with band energies, 2 runs (7 atoms, 800 k-points, bands at 172 k-points, spin-polarised): 16 to 22 s each on 16 vCPUs (AMD EPYC).", "Together these used 4.2 vCPU-hours."]}}